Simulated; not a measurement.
{"formula": "Ni2HfTe3", "space_group": "P2_1/m", "property": "plasma frequency and Fermi velocity", "method": {"name": "r²SCAN+rVV10", "program": "The DFT code and BoltzTraP2 26.3.1", "known_error": "In our tests on 28 metals, its plasma frequencies missed the measured ones by 13% in the median and were mostly too high, most of all in the magnets Fe and FeSn, at 1.7 and 2.6 times the measured."}, "notes": ["BoltzTraP2 interpolated the bands from 540 irreducible k-points. The sums over the Fermi surface are at 300 K, without spin–orbit coupling. The plasma frequency is Drude's, unscreened. All electrons are taken to have one mean free path λ, which isn't calculated. Correlations that make electrons heavier are left out.", "These are the figures of the magnetic order that is given, and can change much with that order."], "caution": "The crystal's structure or ground state is in some doubt; see the notes after the results.", "values": {"plasma_frequency_eV": 2.27, "rms_fermi_velocity_1e5_m_per_s": 2.75, "resistivity_times_mean_free_path_1e-16_ohm_m2": 29.2, "lowest_plasma_frequency_eV": 1.28, "highest_plasma_frequency_eV": 3.18, "resistivity_times_mean_free_path_along_best_axis_1e-16_ohm_m2": 15.9, "resistivity_times_mean_free_path_along_worst_axis_1e-16_ohm_m2": 72.4, "spin_polarisation_of_current_percent": 13}, "structure": {"cell": {"a": 7.467, "b": 3.868, "c": 10.269, "beta": 105.91}, "sites": [["Ni", "2e", 0.0408, 0.25, 0.431], ["Ni", "2e", 0.5905, 0.25, 0.0886], ["Hf", "2e", 0.202, 0.25, 0.6984], ["Te", "2e", 0.582, 0.25, 0.8421], ["Te", "2e", 0.732, 0.25, 0.5067], ["Te", "2e", 0.9528, 0.25, 0.1651]], "relaxed_in": "r²SCAN+rVV10", "starting_structure": "a calculated one, made by putting other elements into a structure from the Materials Project or the Crystallography Open Database and relaxing it with the learned potential PET-OMat"}, "ground_state": {"method": "r²SCAN+rVV10", "program": "dft", "energy_above_hull_meV_per_atom": 60, "magnetic_order": "ferromagnetic", "kind_of_order_is_decided_in_this_method": false}, "notes_on_the_results": {"notes": ["The plasma frequency is 3.18 eV along b, 1.93 at 7° from the normal to the bc plane and 1.28 at 7° from c, with a root mean square of 2.27.", "The resistivity times λ is 15.9 × 10⁻¹⁶ Ω m² along b, 38.5 at 6° from the normal to the bc plane and 72.4 at 6° from c, with a harmonic mean of 29.2.", "The mean plasma frequency is 1.71 eV for the majority spin and 1.49 eV for the minority spin, which add in squares. In these sums the two spins have 0.16 and 0.46 states per eV and atom, with root-mean-square velocities of 4.03 and 2.11 × 10⁵ m/s. With one relaxation time, the current's spin polarisation is 13%, in favour of the majority spin.", "The remaining notes are on the crystal's structure and ground state.", "The magnetic order is undecided, since the lowest states are too close to rank with confidence. DFT often gives a metal weak moments that the real one lacks, so this one's may not be real."]}, "run_times": {"this_property": ["r²SCAN+rVV10 single point with band energies, 5 runs (12 atoms, 336 k-points, spin-polarised): from 52 s (bands at 84 k-points) to 83 s (bands at 320 k-points) on 16 vCPUs (AMD EPYC), summing to 5.9 min.", "BoltzTraP2, band interpolation and Boltzmann transport, 3 runs (12 atoms): from 4 s (15 bands, 84 irreducible k-points) to 6 s (15 bands, 540 irreducible k-points) on 4 vCPUs (AMD EPYC), summing to 14 s.", "Together these used 96 vCPU-minutes."]}}